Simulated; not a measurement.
{"material": "amorphous Al₅₁Si₂₉B₂₀ oxynitride with 11% N", "family": "silicate glasses and oxynitrides", "design": {"base": "Al", "second": "B", "second_percent": 20, "third": "Si", "third_percent": 29, "fourth": null, "fourth_percent": 0, "nitrogen": 11}, "nominal_atomic_percent": {"Al": 19.93, "B": 7.81, "N": 6.7, "O": 54.22, "Si": 11.33}, "method": "One cell of this glass, which learned potentials quenched from the melt and DFT then relaxed. One cell's values scatter about the glass's. Springs kept the hot anions from pairing. So fast a quench leaves more disorder than a real glass has, and the composition may really crystallise or unmix. VASP then calculated the cells in r²SCAN+rVV10 at one k-point, without spin. A cell counts as relaxed if no force is over 0.15 eV/Å. A learned potential proposes how the ions follow a strain or a field, and directions in which it slides are pinned. That can leave one cell's modulus a fifth too high. The moduli are Voigt's averages, an upper bound. Neighbours are counted within 1.32 times the cation's usual distance to its three nearest anions, and their means are over the cations. The mean bond length averages each kind of bond's median. The formation energy is from the elements' crystals and molecules, whose runs had their own cutoff and k-meshes, with no correction. The electrons' responses are plain r²SCAN's. The spectrum is of independent electrons on a finer mesh, with the empty bands raised by HSE06's shift. Tauc's line is fitted where α is 30,000 to 200,000 per cm, and no gap is given where it ends well below the cells' lowest transitions. The index is at 633 nm, from ε∞ in a finite field, with that spectrum's dispersion.", "check_against_measurements": {"summary": "Against measurements on dense films and bulk glasses of oxides and oxynitrides, this method's mean error, and its root-mean-square error in a change, were: density 1% low and 5% (45 cases); Young's modulus 18% low and 21% (29 cases); index 1% high and 3% (34 cases); dielectric constant κ 3% low and 37% (76 cases); Tauc gap 13% low and 23% (31 cases, and 1 with no value). Over amorphous materials of all sorts, they were 1% high and 2% for 50 bond lengths, and 1% high and 13% for 53 coordination numbers. No formation energy or thermal conductivity was compared.", "properties": {"density": {"bar": "met", "least_change_taken_as_resolved": "12%"}, "Young's modulus": {"bar": "missed, with an error in a change of 21% (23% among films), against a bar of 11% and 64% for predicting no change", "least_change_taken_as_resolved": "26%"}, "refractive index": {"bar": "missed, with an error in a change of 4.1% among films, against a bar of 3.5% and 19% for predicting no change", "least_change_taken_as_resolved": "7%"}, "dielectric constant κ": {"bar": "missed, with an error in a change of 37% (45% among films), against a bar of 15% and 90% for predicting no change", "least_change_taken_as_resolved": "57%"}, "Tauc gap": {"bar": "missed, with an error in a change of 23%, against a bar of 9% and 39% for predicting no change", "least_change_taken_as_resolved": "26%"}, "mean bond length": {"bar": "missed, with an error in a change of 2.7% among films, against a bar of 2% and 22% for predicting no change", "least_change_taken_as_resolved": "4%"}, "mean coordination number": {"bar": "missed, with an error in a change of 13% (15% among films), against a bar of 10% and 69% for predicting no change", "least_change_taken_as_resolved": "17%"}}}, "caution": "Some of these results are doubtful; see the notes after them.", "atoms_in_the_cell": {"Al": 19, "B": 8, "N": 7, "O": 52, "Si": 11}, "density_g_per_cm3": 2.625, "youngs_modulus_gpa": 115.011, "mean_coordination": 3.947, "mean_bond_length_angstrom": 1.686, "formation_energy_ev_per_atom": -2.712, "static_dielectric_constant": 6.044, "refractive_index": 1.622, "tauc_gap_ev": 6.253, "bulk_modulus_gpa": 88.292, "shear_modulus_gpa": 44.825, "electronic_dielectric_constant": 2.592, "hse06_gap_between_levels_at_gamma_ev": 4.593, "failures": [], "structure_from_the_learned_potential": {"cubic_cell_side_angstrom": 10.527, "positions_angstrom": {"Al": [[3.191, 5.465, 0.965], [4.271, 7.755, 0.278], [1.495, 7.211, 9.43], [6.93, 4.119, 8.913], [0.022, 10.357, 9.161], [4.387, 1.4, 4.948], [7.412, 0.666, 9.102], [6.582, 10.273, 4.3], [6.237, 5.811, 6.145], [1.378, 0.439, 6.518], [5.357, 9.644, 7.197], [9.71, 9.452, 4.725], [0.362, 6.218, 4.835], [8.466, 0.21, 6.748], [1.476, 0.929, 3.663], [7.599, 2.047, 0.842], [3.188, 6.79, 6.529], [10.21, 4.423, 8.495], [0.659, 9.841, 1.749]], "B": [[2.858, 10.323, 8.775], [8.492, 3.037, 7.158], [5.386, 4.971, 0.392], [6.811, 7.203, 8.293], [1.4, 5.703, 7.551], [1.955, 3.055, 7.306], [4.569, 3.027, 7.476], [8.316, 6.99, 4.647]], "N": [[8.578, 4.054, 7.988], [9.367, 2.25, 1.293], [5.029, 9.963, 5.289], [6.97, 4.279, 5.352], [8.121, 2.019, 6.385], [5.056, 2.44, 6.281], [2.574, 0.425, 5.056]], "O": [[2.762, 0.239, 10.058], [6.374, 1.506, 4.404], [9.634, 7.656, 4.695], [0.122, 10.175, 3.422], [4.557, 5.966, 10.404], [2.558, 6.32, 8.164], [1.588, 6.472, 3.633], [1.579, 10.193, 8.138], [4.16, 1.791, 0.929], [7.186, 0.257, 0.323], [3.487, 6.957, 1.84], [8.907, 10.379, 8.479], [10.496, 1.716, 9.054], [3.205, 2.997, 7.788], [1.49, 6.142, 6.183], [0.278, 6.128, 8.402], [6.876, 9.678, 2.71], [2.848, 8.159, 9.972], [0.111, 0.205, 0.377], [9.538, 6.316, 0.337], [8.64, 3.346, 3.528], [3.122, 8.718, 3.583], [6.611, 4.695, 0.065], [10.506, 8.403, 9.609], [10.385, 3.951, 10.179], [5.362, 3.627, 8.375], [5.728, 8.58, 0.571], [8.193, 6.059, 3.63], [1.241, 2.141, 6.672], [6.64, 5.873, 7.949], [6.408, 2.569, 1.959], [1.173, 8.224, 1.78], [7.399, 7.116, 5.599], [0.018, 4.559, 2.179], [5.888, 8.104, 7.874], [8.064, 9.908, 5.184], [7.366, 2.354, 9.629], [3.985, 10.244, 8.091], [1.217, 4.221, 7.631], [8.435, 8.6, 0.843], [0.62, 2.392, 3.493], [2.933, 8.469, 6.195], [4.508, 4.285, 1.411], [1.599, 2.423, 0.59], [4.567, 6.079, 5.889], [2.144, 0.386, 2.074], [7.939, 7.537, 9.045], [1.581, 5.749, 0.327], [6.714, 0.152, 7.582], [9.777, 4.953, 5.23], [4.055, 2.37, 3.441], [10.294, 10.309, 6.154]], "Si": [[9.079, 7.719, 10.159], [8.37, 4.626, 4.465], [3.434, 9.422, 5.007], [6.624, 2.622, 5.605], [9.956, 3.061, 2.656], [0.04, 2.097, 0.078], [2.281, 7.611, 2.768], [7.005, 9.357, 1.157], [2.682, 1.229, 0.757], [4.846, 2.684, 2.086], [0.065, 5.172, 0.71]]}}, "structure_relaxed_by_dft": {"cubic_cell_side_angstrom": 10.516, "positions_angstrom": {"Al": [[3.187, 5.441, 0.94], [4.272, 7.739, 0.246], [1.487, 7.218, 9.411], [6.954, 4.108, 8.92], [0.019, 10.349, 9.148], [4.368, 1.394, 4.937], [7.407, 0.67, 9.096], [6.569, 10.253, 4.309], [6.225, 5.81, 6.155], [1.397, 0.414, 6.511], [5.351, 9.635, 7.195], [9.699, 9.444, 4.724], [0.361, 6.208, 4.821], [8.457, 0.217, 6.745], [1.476, 0.927, 3.656], [7.602, 2.04, 0.851], [3.171, 6.785, 6.519], [10.196, 4.438, 8.49], [0.649, 9.829, 1.742]], "B": [[2.845, 10.279, 8.765], [8.483, 3.047, 7.138], [5.394, 4.967, 0.374], [6.799, 7.199, 8.301], [1.396, 5.695, 7.538], [1.977, 3.055, 7.341], [4.568, 3.024, 7.494], [8.298, 6.988, 4.657]], "N": [[8.574, 4.069, 7.957], [9.367, 2.247, 1.295], [5.026, 9.916, 5.291], [6.944, 4.278, 5.345], [8.104, 2.025, 6.373], [5.015, 2.437, 6.281], [2.581, 0.41, 5.036]], "O": [[2.752, 0.237, 10.038], [6.339, 1.492, 4.419], [9.623, 7.647, 4.703], [0.122, 10.156, 3.417], [4.553, 5.952, 10.365], [2.556, 6.313, 8.156], [1.581, 6.47, 3.615], [1.561, 10.147, 8.129], [4.17, 1.767, 0.923], [7.173, 0.259, 0.326], [3.481, 6.941, 1.808], [8.895, 10.37, 8.472], [10.507, 1.717, 9.035], [3.217, 3.061, 7.861], [1.486, 6.125, 6.166], [0.275, 6.137, 8.388], [6.858, 9.675, 2.715], [2.853, 8.166, 9.926], [0.105, 0.208, 0.373], [9.523, 6.312, 0.348], [8.623, 3.345, 3.523], [3.124, 8.712, 3.549], [6.632, 4.71, 0.075], [10.491, 8.398, 9.607], [10.366, 3.953, 10.168], [5.41, 3.591, 8.371], [5.72, 8.565, 0.574], [8.167, 6.061, 3.633], [1.327, 2.115, 6.681], [6.635, 5.866, 7.951], [6.405, 2.571, 1.954], [1.175, 8.216, 1.746], [7.384, 7.113, 5.612], [0.03, 4.556, 2.186], [5.869, 8.104, 7.899], [8.056, 9.902, 5.183], [7.395, 2.356, 9.628], [3.963, 10.22, 8.059], [1.203, 4.214, 7.619], [8.427, 8.594, 0.863], [0.626, 2.393, 3.499], [2.874, 8.452, 6.157], [4.5, 4.265, 1.385], [1.611, 2.433, 0.585], [4.562, 6.088, 5.891], [2.134, 0.384, 2.064], [7.93, 7.534, 9.049], [1.577, 5.746, 0.316], [6.699, 0.163, 7.576], [9.761, 4.949, 5.22], [4.043, 2.364, 3.431], [10.287, 10.31, 6.145]], "Si": [[9.068, 7.717, 10.162], [8.349, 4.621, 4.461], [3.431, 9.398, 4.987], [6.592, 2.621, 5.61], [9.948, 3.059, 2.661], [0.047, 2.098, 0.075], [2.28, 7.6, 2.741], [6.993, 9.35, 1.162], [2.684, 1.223, 0.749], [4.842, 2.68, 2.077], [0.064, 5.171, 0.718]]}}, "notes_on_the_results": {"known_limit": "Over the 6 cells of amorphous Al₅₁Si₂₉B₂₀ oxynitride with 11% N, 4 of the 48 B atoms have only two neighbours. The learned potential's fast quench often leaves such atoms, so boron's coordination here, and the properties that depend on it, needn't be a real glass's."}, "run_times": ["melt and quench on the learned potential PET-MAD-S 1.6 (with VASP's single points, to correct its pressure), 6 runs (97 to 105 atoms): 6,130 to 7,881 s each on 4 vCPUs (AMD EPYC).", "r²SCAN+rVV10 relaxation in VASP, 6 runs (97 to 105 atoms): 225 to 916 s each on 16 vCPUs (AMD EPYC, Intel Xeon).", "r²SCAN response to a field in VASP, 4 runs (97 to 105 atoms): 959 to 2,254 s each on 16 vCPUs (AMD EPYC).", "r²SCAN+rVV10 force constants in VASP, 4 runs (97 to 105 atoms): 491 to 636 s each on 16 vCPUs (AMD EPYC).", "r²SCAN+rVV10 elastic constants in VASP, 6 runs (97 to 105 atoms): 550 to 866 s each on 16 vCPUs (AMD EPYC, Intel Xeon).", "HSE06 levels in VASP, 4 runs (97 to 105 atoms): 87 to 181 s each on 16 vCPUs (AMD EPYC, Intel Xeon).", "r²SCAN optical spectrum in VASP, 4 runs (97 to 105 atoms): 346 to 595 s each on 16 vCPUs (AMD EPYC, Intel Xeon)."]}